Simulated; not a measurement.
{"material": "amorphous La₀.₉Si₀.₁O₁.₅₅ on Si₃Ge", "family": "amorphous insulators on silicon, germanium and other cubic channels", "design": {"channel": "Si3Ge", "host": "La", "guest": "Si", "share": 0.1, "nitrogen": 0}, "what": "one periodic stack of amorphous La₀.₉Si₀.₁O₁.₅₅ and Si₃Ge(001), with two interfaces", "formula": "La36Ge24O78Si68", "method": "A stack is periodic, with two abrupt interfaces on Si₃Ge(001), and has no native oxide, interlayer, hydrogen or fixed charge. The insulator has just enough extra anions to take the electrons of the faces' cut bonds. The channel is an unstrained, ordered cell of eight atoms, and not a random alloy. The insulator was melted and quenched between the faces by the learned potential PET-MAD, with every mass set to 25 u, under restraints that keep the channel whole, its back bonds free of anions, the anions apart and the film unpolarised. Then r²SCAN relaxed it for up to about eight steps at one k-point, with the channel's inner planes held, and lined up the two sides by the potentials at their atoms. The insulator's edges are medians over 6 cells of the glass alone, which PET-MAD quenched and r²SCAN relaxed. They are from PBE0 with 1/ε∞ of exact exchange, in one snapshot of PET-MAD's zero-point and 300 K vibrations. The channel's edges are HSE06's at r²SCAN's lattice, with the valence edge raised as spin–orbit coupling raises r²SCAN's. The code is our DFT code, but for the channel's lattice and spin–orbit shift and the glass's ε∞, which are VASP's.", "check_against_measurements": {"summary": "This method failed its check, against internal photoemission from one group on 12 channels and photoemission from seven groups on silicon. Between channels, a change in the insulator's conduction edge over the channel's valence edge was 0.68 eV off (root mean square), where 0.5 was allowed and predicting no change gives 0.70. A change of insulator was 0.69 eV off for electrons, against 0.64, and 0.87 for holes, against 0.92. Without silica, both were about twice as far off as predicting no change. Against internal photoemission, the conduction edges of insulators other than silica lay 0.5 eV too low on silicon, on average, and 0.5 eV too high on germanium. Barriers for holes were 0.7 eV too high on average, and Al₂O₃'s and HfO₂'s on silicon 0.9 to 2.3 eV too high. Nine of the alloy channels weren't compared, SiGe among them. The channel's gap, which the barrier for electrons subtracts, is unchecked, as are the density, the permittivity and the bonds.", "properties": {}}, "caveats": ["The potential feels no long-range field, and it sets where the ions near the interface end up, and so the interface's dipole. Melting eight pairs again in r²SCAN moved their mean barriers by up to 0.7 eV, and the standard errors leave that out.", "A stack has a gap if r²SCAN gives it over 0.3 eV at its one k-point. The others are averaged in, and the mean is unsound if they are the majority.", "By our own rule, a cell is partly crystallised if its cations' strongest Bragg peak is over half a perfect crystal's. Glassy ones have 0.15 to 0.4 of it, and some lie between.", "The hybrid's gaps of these glasses can miss those of real films by about 2 eV either way. Silica's is 9.9 eV against a measured 8.9 (Afanas'ev and Stesmans, 2000)."], "against_photoemission": "This very pair wasn't compared. In the check's AlLaO₃ on Si, the insulator's conduction edge over the channel's valence edge is within 0.1 eV of one group's measured value, and the barrier for holes is 0.36 eV above what follows from that group's gap of the insulator. In the check's LaLuO₃ on Si, the insulator's conduction edge over the channel's valence edge is 0.12 eV below one group's measured value, and the barrier for holes is 0.21 eV above what follows from that group's gap of the insulator. In the check's LaScO₃ on Si, the insulator's conduction edge over the channel's valence edge is 0.18 eV below one group's measured value, and the barrier for holes is within 0.1 eV of what follows from that group's gap of the insulator. This design may miss by another amount.", "this_stack": {"electron_barrier_ev": 2.147, "hole_barrier_ev": 2.379, "r2scan_gap_at_one_k_point_ev": 1.125}, "mean_of_all_stacks": {"electron_barrier_ev": 2.328, "hole_barrier_ev": 2.198, "percent_with_a_gap": 80.0}, "partly_crystallised": false, "strongest_bragg_peak_of_the_cations": 0.354, "mean_atom_of_the_channel_faces": {"bonds_to_insulator_anions": 2.0, "bonds_to_insulator_cations": 0.0, "bonds_along_the_face": 0.0, "share_with_under_four_bonds": 0.0}, "largest_force_left_ev_angstrom": 0.186, "quench_ps": 13.8, "structure_from_learned_potential": {"lattice_angstrom": [[10.99, 0.0, 0.0], [0.0, 10.99, 0.0], [0.0, 0.0, 31.819]], "sites_fractional": [["Si", 0.015, 0.0243, 0.4372], ["Si", 0.2311, 0.2207, 0.4351], ["Si", 0.9831, 0.4876, 0.4288], ["Si", 0.2723, 0.7795, 0.4374], ["Si", 0.4814, 0.98, 0.4311], ["Si", 0.774, 0.2793, 0.4347], ["Si", 0.5302, 0.5244, 0.4342], ["Si", 0.7332, 0.7332, 0.4278], ["Ge", 0.1272, 0.3685, 0.3905], ["Si", 0.3754, 0.125, 0.3905], ["Ge", 0.1207, 0.8755, 0.3935], ["Si", 0.3792, 0.6321, 0.3934], ["Ge", 0.6252, 0.3749, 0.391], ["Si", 0.8772, 0.131, 0.3925], ["Ge", 0.6189, 0.8716, 0.3874], ["Si", 0.8772, 0.6279, 0.3871], ["Si", 0.9985, 0.2487, 0.3457], ["Ge", 0.2492, 0.9998, 0.3463], ["Si", 0.0025, 0.7527, 0.3461], ["Ge", 0.2538, 0.5033, 0.3477], ["Si", 0.4987, 0.2496, 0.347], ["Ge", 0.7523, 0.0038, 0.347], ["Si", 0.496, 0.7469, 0.3446], ["Ge", 0.7503, 0.5, 0.3447], ["Si", 0.1236, 0.1264, 0.3022], ["Si", 0.3764, 0.3736, 0.3022], ["Si", 0.1236, 0.6264, 0.3022], ["Si", 0.3764, 0.8736, 0.3022], ["Si", 0.6236, 0.1264, 0.3022], ["Si", 0.8764, 0.3736, 0.3022], ["Si", 0.6236, 0.6264, 0.3022], ["Si", 0.8764, 0.8736, 0.3022], ["Si", 0.9986, 0.0014, 0.26], ["Si", 0.2514, 0.2486, 0.26], ["Si", 0.9986, 0.5014, 0.26], ["Si", 0.2514, 0.7486, 0.26], ["Si", 0.4986, 0.0014, 0.26], ["Si", 0.7514, 0.2486, 0.26], ["Si", 0.4986, 0.5014, 0.26], ["Si", 0.7514, 0.7486, 0.26], ["Ge", 0.1236, 0.3736, 0.2168], ["Si", 0.3764, 0.1264, 0.2168], ["Ge", 0.1236, 0.8736, 0.2168], ["Si", 0.3764, 0.6264, 0.2168], ["Ge", 0.6236, 0.3736, 0.2168], ["Si", 0.8764, 0.1264, 0.2168], ["Ge", 0.6236, 0.8736, 0.2168], ["Si", 0.8764, 0.6264, 0.2168], ["Si", 0.9986, 0.2486, 0.1727], ["Ge", 0.2514, 0.0014, 0.1727], ["Si", 0.9986, 0.7486, 0.1727], ["Ge", 0.2514, 0.5014, 0.1727], ["Si", 0.4986, 0.2486, 0.1727], ["Ge", 0.7514, 0.0014, 0.1727], ["Si", 0.4986, 0.7486, 0.1727], ["Ge", 0.7514, 0.5014, 0.1727], ["Si", 0.1236, 0.1264, 0.1295], ["Si", 0.3764, 0.3736, 0.1295], ["Si", 0.1236, 0.6264, 0.1295], ["Si", 0.3764, 0.8736, 0.1295], ["Si", 0.6236, 0.1264, 0.1295], ["Si", 0.8764, 0.3736, 0.1295], ["Si", 0.6236, 0.6264, 0.1295], ["Si", 0.8764, 0.8736, 0.1295], ["Si", 0.0013, 0.9974, 0.0851], ["Si", 0.2548, 0.2441, 0.0863], ["Si", 0.0011, 0.5001, 0.0882], ["Si", 0.2547, 0.7452, 0.0859], ["Si", 0.4962, 0.0021, 0.0873], ["Si", 0.7558, 0.2412, 0.0888], ["Si", 0.5012, 0.4987, 0.0866], ["Si", 0.7553, 0.745, 0.0869], ["Ge", 0.1179, 0.3636, 0.0458], ["Si", 0.3791, 0.1249, 0.0405], ["Ge", 0.1244, 0.8649, 0.0413], ["Si", 0.3841, 0.6237, 0.0412], ["Ge", 0.6222, 0.3576, 0.0478], ["Si", 0.8763, 0.1226, 0.0425], ["Ge", 0.6162, 0.8641, 0.047], ["Si", 0.8849, 0.6242, 0.0434], ["Si", 0.9779, 0.2668, 0.9995], ["Ge", 0.2677, 0.9771, 0.9969], ["Si", 0.0281, 0.7186, 0.9966], ["Ge", 0.2396, 0.4981, 0.0031], ["Si", 0.5262, 0.2284, 0.9978], ["Ge", 0.7244, 0.0041, 0.0029], ["Si", 0.4868, 0.7682, 0.9971], ["Ge", 0.7653, 0.4718, 0.008], ["La", 0.096, 0.3777, 0.7013], ["O", 0.1339, 0.1712, 0.8738], ["Si", 0.8133, 0.4446, 0.8733], ["Si", 0.4932, 0.9215, 0.7914], ["O", 0.1854, 0.667, 0.7472], ["O", 0.8329, 0.9312, 0.7037], ["La", 0.2396, 0.3667, 0.6074], ["La", 0.3062, 0.7085, 0.8153], ["La", 0.6702, 0.0594, 0.7246], ["O", 0.0376, 0.5372, 0.4736], ["O", 0.6858, 0.5341, 0.9658], ["O", 0.1184, 0.1898, 0.736], ["O", 0.5487, 0.027, 0.4733], ["O", 0.7692, 0.3109, 0.5685], ["O", 0.4676, 0.8195, 0.5391], ["O", 0.9823, 0.7543, 0.9504], ["La", 0.9578, 0.6287, 0.6118], ["O", 0.6991, 0.1228, 0.6539], ["O", 0.0051, 0.4292, 0.5908], ["O", 0.9811, 0.8682, 0.8001], ["O", 0.2214, 0.7253, 0.4818], ["O", 0.3703, 0.8892, 0.4487], ["O", 0.3953, 0.8776, 0.9821], ["O", 0.4741, 0.3045, 0.9589], ["O", 0.2031, 0.4542, 0.8407], ["O", 0.788, 0.6937, 0.7863], ["Si", 0.3418, 0.4174, 0.8277], ["O", 0.4064, 0.685, 0.6312], ["La", 0.3886, 0.826, 0.6853], ["O", 0.7349, 0.2431, 0.482], ["O", 0.5791, 0.5839, 0.7121], ["La", 0.8749, 0.242, 0.6288], ["O", 0.8331, 0.4778, 0.8233], ["La", 0.49, 0.1647, 0.6407], ["O", 0.7633, 0.8723, 0.5539], ["La", 0.2725, 0.2145, 0.9242], ["La", 0.5651, 0.2138, 0.8459], ["O", 0.2771, 0.9421, 0.5859], ["La", 0.122, 0.9544, 0.8606], ["O", 0.1263, 0.7202, 0.8498], ["La", 0.484, 0.5128, 0.927], ["O", 0.4799, 0.4755, 0.4787], ["O", 0.1704, 0.0435, 0.7984], ["La", 0.7423, 0.7393, 0.7154], ["O", 0.6215, 0.1228, 0.9806], ["La", 0.1409, 0.5824, 0.9045], ["O", 0.506, 0.0692, 0.791], ["O", 0.5885, 0.0958, 0.5607], ["O", 0.3487, 0.633, 0.8863], ["La", 0.463, 0.4108, 0.7312], ["O", 0.4203, 0.3736, 0.8683], ["O", 0.2693, 0.449, 0.9502], ["La", 0.8194, 0.3321, 0.7623], ["La", 0.0076, 0.987, 0.7438], ["La", 0.4042, 0.03, 0.5362], ["O", 0.1342, 0.617, 0.9851], ["La", 0.5672, 0.3344, 0.55], ["O", 0.5838, 0.8939, 0.6798], ["La", 0.7775, 0.7018, 0.931], ["O", 0.8778, 0.3881, 0.4449], ["O", 0.6221, 0.3765, 0.7852], ["O", 0.9627, 0.6958, 0.7218], ["O", 0.1138, 0.5998, 0.6673], ["O", 0.8376, 0.1163, 0.7723], ["La", 0.988, 0.6332, 0.7944], ["La", 0.5806, 0.5662, 0.6346], ["La", 0.2643, 0.4935, 0.484], ["O", 0.9299, 0.9849, 0.8772], ["O", 0.1262, 0.1205, 0.4478], ["La", 0.5332, 0.9311, 0.9055], ["O", 0.3303, 0.304, 0.7936], ["Si", 0.1039, 0.7008, 0.7051], ["O", 0.4578, 0.8605, 0.8364], ["O", 0.5369, 0.3635, 0.6236], ["O", 0.9316, 0.0365, 0.6153], ["La", 0.987, 0.7592, 0.5055], ["O", 0.28, 0.2803, 0.4779], ["O", 0.5058, 0.2072, 0.7137], ["O", 0.1387, 0.8396, 0.6887], ["O", 0.3047, 0.3694, 0.6812], ["O", 0.4315, 0.1078, 0.8887], ["O", 0.0374, 0.2087, 0.9585], ["O", 0.6907, 0.7717, 0.8716], ["O", 0.6001, 0.5385, 0.5626], ["La", 0.1103, 0.2571, 0.8105], ["O", 0.6355, 0.6285, 0.4471], ["La", 0.7893, 0.9083, 0.8268], ["O", 0.958, 0.9769, 0.4809], ["La", 0.3198, 0.1133, 0.7441], ["O", 0.6224, 0.8731, 0.7729], ["O", 0.5493, 0.7303, 0.9529], ["La", 0.6447, 0.71, 0.5272], ["O", 0.8717, 0.3629, 0.9848], ["O", 0.1022, 0.228, 0.6382], ["O", 0.88, 0.3457, 0.6929], ["O", 0.7527, 0.9367, 0.9531], ["O", 0.6785, 0.0536, 0.8725], ["La", 0.8994, 0.4147, 0.5282], ["La", 0.2991, 0.7309, 0.57], ["O", 0.4108, 0.526, 0.801], ["La", 0.8527, 0.1237, 0.9177], ["O", 0.3634, 0.2196, 0.5792], ["La", 0.1384, 0.0173, 0.6318], ["O", 0.7676, 0.6961, 0.6403], ["O", 0.3277, 0.0316, 0.6763], ["O", 0.7806, 0.797, 0.4706], ["O", 0.8066, 0.2977, 0.8776], ["O", 0.2685, 0.5128, 0.5519], ["O", 0.2277, 0.0162, 0.9454], ["O", 0.674, 0.5003, 0.8819], ["O", 0.0737, 0.7524, 0.5696], ["La", 0.7554, 0.9284, 0.6256], ["O", 0.8647, 0.6138, 0.5401], ["La", 0.638, 0.5877, 0.816], ["La", 0.7393, 0.031, 0.509], ["O", 0.382, 0.8842, 0.7598], ["O", 0.9132, 0.5276, 0.8983], ["O", 0.0165, 0.4178, 0.7689]]}, "structure_after_r2scan": {"lattice_angstrom": [[10.99, 0.0, 0.0], [0.0, 10.99, 0.0], [0.0, 0.0, 31.819]], "sites_fractional": [["Si", 0.0137, 0.0324, 0.4368], ["Si", 0.2366, 0.2207, 0.4339], ["Si", 0.9772, 0.4855, 0.4294], ["Si", 0.2749, 0.7819, 0.4354], ["Si", 0.4859, 0.9823, 0.4322], ["Si", 0.7589, 0.29, 0.4319], ["Si", 0.525, 0.5314, 0.4318], ["Si", 0.7346, 0.7302, 0.4268], ["Ge", 0.1259, 0.3695, 0.3912], ["Si", 0.3796, 0.1248, 0.39], ["Ge", 0.1175, 0.8784, 0.3939], ["Si", 0.3786, 0.6384, 0.391], ["Ge", 0.618, 0.3835, 0.3874], ["Si", 0.8725, 0.1364, 0.3932], ["Ge", 0.6211, 0.8727, 0.3881], ["Si", 0.8779, 0.6263, 0.3861], ["Si", 0.9978, 0.2494, 0.346], ["Ge", 0.2499, 0.0003, 0.3465], ["Si", 0.0029, 0.753, 0.3457], ["Ge", 0.2528, 0.5035, 0.3475], ["Si", 0.4978, 0.2496, 0.3456], ["Ge", 0.7534, 0.0048, 0.347], ["Si", 0.4994, 0.7506, 0.3438], ["Ge", 0.7511, 0.5019, 0.3432], ["Si", 0.1236, 0.1264, 0.3022], ["Si", 0.3764, 0.3736, 0.3022], ["Si", 0.1236, 0.6264, 0.3022], ["Si", 0.3764, 0.8736, 0.3022], ["Si", 0.6236, 0.1264, 0.3022], ["Si", 0.8764, 0.3736, 0.3022], ["Si", 0.6236, 0.6264, 0.3022], ["Si", 0.8764, 0.8736, 0.3022], ["Si", 0.9986, 0.0014, 0.26], ["Si", 0.2514, 0.2486, 0.26], ["Si", 0.9986, 0.5014, 0.26], ["Si", 0.2514, 0.7486, 0.26], ["Si", 0.4986, 0.0014, 0.26], ["Si", 0.7514, 0.2486, 0.26], ["Si", 0.4986, 0.5014, 0.26], ["Si", 0.7514, 0.7486, 0.26], ["Ge", 0.1236, 0.3736, 0.2168], ["Si", 0.3764, 0.1264, 0.2168], ["Ge", 0.1236, 0.8736, 0.2168], ["Si", 0.3764, 0.6264, 0.2168], ["Ge", 0.6236, 0.3736, 0.2168], ["Si", 0.8764, 0.1264, 0.2168], ["Ge", 0.6236, 0.8736, 0.2168], ["Si", 0.8764, 0.6264, 0.2168], ["Si", 0.9986, 0.2486, 0.1727], ["Ge", 0.2514, 0.0014, 0.1727], ["Si", 0.9986, 0.7486, 0.1727], ["Ge", 0.2514, 0.5014, 0.1727], ["Si", 0.4986, 0.2486, 0.1727], ["Ge", 0.7514, 0.0014, 0.1727], ["Si", 0.4986, 0.7486, 0.1727], ["Ge", 0.7514, 0.5014, 0.1727], ["Si", 0.1236, 0.1264, 0.1295], ["Si", 0.3764, 0.3736, 0.1295], ["Si", 0.1236, 0.6264, 0.1295], ["Si", 0.3764, 0.8736, 0.1295], ["Si", 0.6236, 0.1264, 0.1295], ["Si", 0.8764, 0.3736, 0.1295], ["Si", 0.6236, 0.6264, 0.1295], ["Si", 0.8764, 0.8736, 0.1295], ["Si", 0.0, 0.9988, 0.0853], ["Si", 0.2531, 0.246, 0.0867], ["Si", 0.0017, 0.5001, 0.0885], ["Si", 0.2538, 0.7465, 0.0858], ["Si", 0.4979, 0.0011, 0.0876], ["Si", 0.7537, 0.2431, 0.0885], ["Si", 0.5008, 0.4996, 0.0865], ["Si", 0.7544, 0.7467, 0.0868], ["Ge", 0.1188, 0.3665, 0.0454], ["Si", 0.379, 0.126, 0.0425], ["Ge", 0.124, 0.8685, 0.0417], ["Si", 0.3847, 0.6263, 0.0407], ["Ge", 0.6213, 0.3612, 0.047], ["Si", 0.8752, 0.1249, 0.0423], ["Ge", 0.6199, 0.8683, 0.0457], ["Si", 0.8848, 0.6253, 0.0444], ["Si", 0.9763, 0.2703, 0.0001], ["Ge", 0.2692, 0.9813, 0.9987], ["Si", 0.0268, 0.7216, 0.9981], ["Ge", 0.2376, 0.5036, 0.0028], ["Si", 0.5202, 0.2301, 0.9986], ["Ge", 0.724, 0.0113, 0.0007], ["Si", 0.4871, 0.774, 0.9968], ["Ge", 0.7663, 0.4763, 0.008], ["La", 0.089, 0.4013, 0.7041], ["O", 0.1054, 0.1737, 0.8745], ["Si", 0.8142, 0.4643, 0.8691], ["Si", 0.4909, 0.9204, 0.7815], ["O", 0.1747, 0.6627, 0.7463], ["O", 0.8255, 0.9383, 0.7016], ["La", 0.2713, 0.3852, 0.6148], ["La", 0.2999, 0.7171, 0.8056], ["La", 0.6685, 0.0803, 0.7221], ["O", 0.0268, 0.5386, 0.4743], ["O", 0.6899, 0.5433, 0.9662], ["O", 0.111, 0.2071, 0.7359], ["O", 0.5508, 0.0292, 0.4746], ["O", 0.7897, 0.26, 0.5568], ["O", 0.4661, 0.8158, 0.5341], ["O", 0.9773, 0.7629, 0.9531], ["La", 0.9578, 0.6557, 0.6103], ["O", 0.7065, 0.1451, 0.6504], ["O", 0.9399, 0.4593, 0.5926], ["O", 0.9836, 0.8819, 0.7951], ["O", 0.226, 0.7207, 0.4791], ["O", 0.3695, 0.8939, 0.4478], ["O", 0.3924, 0.8803, 0.9821], ["O", 0.4627, 0.3032, 0.9599], ["O", 0.2085, 0.4594, 0.8425], ["O", 0.7809, 0.7187, 0.7863], ["Si", 0.3473, 0.4276, 0.8284], ["O", 0.4225, 0.6749, 0.6258], ["La", 0.3773, 0.8508, 0.6708], ["O", 0.6941, 0.2691, 0.4767], ["O", 0.5976, 0.5758, 0.7037], ["La", 0.8803, 0.2627, 0.6273], ["O", 0.8115, 0.5033, 0.8191], ["La", 0.4935, 0.1565, 0.636], ["O", 0.7404, 0.9095, 0.5546], ["La", 0.2639, 0.2156, 0.9226], ["La", 0.5512, 0.2167, 0.8402], ["O", 0.3119, 0.9223, 0.5964], ["La", 0.1169, 0.9581, 0.8541], ["O", 0.1314, 0.7304, 0.8459], ["La", 0.4846, 0.5154, 0.9278], ["O", 0.4693, 0.4794, 0.4751], ["O", 0.1762, 0.0558, 0.7955], ["La", 0.7433, 0.7425, 0.714], ["O", 0.6147, 0.1255, 0.9811], ["La", 0.153, 0.5965, 0.9027], ["O", 0.4988, 0.0681, 0.7858], ["O", 0.5579, 0.1324, 0.5575], ["O", 0.3552, 0.6364, 0.8875], ["La", 0.4731, 0.4182, 0.7318], ["O", 0.4279, 0.3827, 0.8684], ["O", 0.2674, 0.4545, 0.9502], ["La", 0.8182, 0.338, 0.7654], ["La", 0.0097, 0.0022, 0.7382], ["La", 0.402, 0.0186, 0.5356], ["O", 0.1326, 0.6223, 0.9851], ["La", 0.5369, 0.3473, 0.5381], ["O", 0.5612, 0.9448, 0.6664], ["La", 0.7795, 0.7129, 0.9301], ["O", 0.8692, 0.3891, 0.4446], ["O", 0.6146, 0.3501, 0.7836], ["O", 0.9567, 0.688, 0.7178], ["O", 0.1217, 0.6148, 0.6635], ["O", 0.8344, 0.1166, 0.7721], ["La", 0.9782, 0.6432, 0.795], ["La", 0.5929, 0.563, 0.6302], ["La", 0.2512, 0.4882, 0.4832], ["O", 0.9247, 0.9788, 0.8744], ["O", 0.1314, 0.1211, 0.4468], ["La", 0.539, 0.9404, 0.9024], ["O", 0.3355, 0.3114, 0.7952], ["Si", 0.1007, 0.707, 0.7036], ["O", 0.4708, 0.8478, 0.826], ["O", 0.4973, 0.3715, 0.611], ["O", 0.9463, 0.0573, 0.6173], ["La", 0.9969, 0.7702, 0.5009], ["O", 0.2914, 0.2771, 0.4767], ["O", 0.5036, 0.2171, 0.7078], ["O", 0.1337, 0.848, 0.6915], ["O", 0.3025, 0.3882, 0.6888], ["O", 0.417, 0.1032, 0.8856], ["O", 0.0371, 0.2136, 0.959], ["O", 0.6882, 0.7875, 0.8705], ["O", 0.6488, 0.5184, 0.5529], ["La", 0.1136, 0.2691, 0.8107], ["O", 0.6351, 0.6278, 0.4462], ["La", 0.7888, 0.9296, 0.8206], ["O", 0.9572, 0.9896, 0.4812], ["La", 0.3165, 0.1309, 0.7409], ["O", 0.6208, 0.8844, 0.7605], ["O", 0.5513, 0.7375, 0.9528], ["La", 0.659, 0.7348, 0.5279], ["O", 0.8717, 0.3671, 0.9847], ["O", 0.1018, 0.2749, 0.6378], ["O", 0.8751, 0.3534, 0.6961], ["O", 0.7521, 0.9497, 0.9504], ["O", 0.6771, 0.0679, 0.8688], ["La", 0.8488, 0.4458, 0.5293], ["La", 0.3045, 0.7235, 0.567], ["O", 0.415, 0.5366, 0.8009], ["La", 0.8732, 0.1397, 0.9104], ["O", 0.3106, 0.1887, 0.5861], ["La", 0.1591, 0.0683, 0.6215], ["O", 0.7591, 0.7144, 0.6359], ["O", 0.3107, 0.0568, 0.6735], ["O", 0.7891, 0.7908, 0.4687], ["O", 0.8229, 0.3175, 0.8715], ["O", 0.295, 0.5, 0.5495], ["O", 0.2259, 0.0261, 0.9485], ["O", 0.6777, 0.5176, 0.8835], ["O", 0.0899, 0.7607, 0.564], ["La", 0.7672, 0.9478, 0.6272], ["O", 0.8667, 0.657, 0.5405], ["La", 0.6282, 0.6314, 0.8232], ["La", 0.7458, 0.0844, 0.5169], ["O", 0.378, 0.8827, 0.7508], ["O", 0.9197, 0.55, 0.8904], ["O", 0.0131, 0.4298, 0.7739]]}, "definitions": "The barrier for holes is the channel's valence edge less the insulator's, and that for electrons is the insulator's conduction edge less the channel's. By our own rule, the glass's valence edge passes over one filled level for every 20 anions, which in oxides usually puts it 0.2 to 0.7 eV under the highest, and with nitrogen can put it further. Its conduction edge passes over up to as many empty levels that are spread over fewer than ten atoms.", "run_times": ["r²SCAN and HSE06 on the channel's crystal in our DFT code (8 atoms): 120 s on 16 vCPUs (Intel Xeon).", "melt, quench and vibrations of the glass with PET-MAD, 6 runs (97 atoms): 786 to 857 s each on 4 vCPUs (Intel Xeon).", "r²SCAN relaxation of the glass in our DFT code, 6 runs (97 atoms): 129 to 767 s each on 16 vCPUs (AMD EPYC, Intel Xeon).", "levels of the glass in our DFT code, once with HSE06 and twice with dielectric-dependent PBE0, 6 runs (97 atoms): 252 to 488 s each on 16 vCPUs (AMD EPYC, Intel Xeon).", "melt and quench of the insulator on the channel with PET-MAD, 10 runs (206 atoms): 601 to 1,225 s each on 16 vCPUs (AMD EPYC, Intel Xeon).", "r²SCAN relaxation of the stack in our DFT code, 10 runs (206 atoms): 216 to 392 s each on 16 vCPUs (AMD EPYC, Intel Xeon)."]}